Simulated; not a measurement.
{"molecule": "Ti(NEtMe)3", "what": "The cross section and rate for the ionisation of tris(ethylmethylamido)titanium by electrons, with its polarisability, in the gas", "formula": "C9H24N3Ti", "ligands": {"NEtMe": "ethylmethylamido"}, "about": "Each species is calculated as one molecule in vacuum, in its lowest form found. Molecules are chosen to fill series, and some have never been made.", "series": ["The ions of M(NEtMe)3, in the gas", "The ions of TiX3, in the gas", "The ions of TiCl₃₋ₙ(NEtMe)ₙ, in the gas", "The ions of Ti(NEtMe)ₙ, in the gas"], "method": {"structure": "The lowest form found of the neutral, a doublet, from starts that the learned potential OrbMol-v2 proposed. It was relaxed in ωB97X-D3(BJ), in PySCF.", "cross_section": "The binary-encounter-Bethe (BEB) model of Kim and Rudd (Phys. Rev. A 50, 3954), a formula with no fitted constant, on the binding and kinetic energies of Hartree–Fock orbitals from PySCF 2.15.1. Those are in def2-TZVP. The level with the largest share (86%) of the orbital that ωB97X-D3(BJ)'s ion lacks is moved to ωB97M-V's vertical ionisation energy, as is any that lies above that, and the others keep Hartree–Fock's energies, which are often too deep. The rates depend strongly on those levels, so they're rougher than the peak. It's the total over all the ions that a collision gives, but leaves out excitation followed by autoionisation. Orbitals of like energies are listed together. Atoms beyond Ne have that basis uncontracted, and SBKJC core potentials, after Huo and Kim (Chem. Phys. Lett. 319, 576). Ionisation from those cores is left out.", "on_G₀W₀'s_levels": "The same sum, on ωB97X-D3(BJ)'s orbitals in that basis, with their binding energies from PySCF's G₀W₀ (density-fitted, by analytic continuation), and with no level moved. Each estimates a band of the photoelectron spectrum, without spin–orbit coupling, though beyond about 20 eV a real band often breaks up into satellites. Levels that DFT puts deeper than 40 eV only keep DFT's energies, and are marked so. A level's make-up is Löwdin's, in the free atoms' orbitals. Each spin has levels of its own, which only roughly stand for the ion's multiplets.", "dipole_and_polarisability": "ωB97M-V without its VV10 term, in PySCF, with all electrons in x2c-TZVPPall and diffuse functions. The polarisability is the electronic part alone, from the dipole in small static fields."}, "checks_against_measurements": ["On 1 measured peak cross section of a transition metal's compound, BEB on Hartree–Fock's levels is off by 0.30 Å² (2.0%), but that is too few to judge. BEB on G₀W₀'s levels is off by 9.7%.", "The rates, and the cross sections away from the peak, aren't checked.", "On 23 measured first photoelectron bands of transition metals' compounds (mostly closed shells), G₀W₀ is off by a mean of 0.25 eV (2.6%) and at most 0.7 eV, which passes the limit of 5% that was set beforehand. Their deeper levels aren't checked.", "On 16 measured polarisabilities (of hydrides, halides, three metallocenes and OsO4), ωB97M-V is off by a mean of 0.31 Å³ (3.6%), which passes the limit of 6% that was set beforehand, as do its trends. It had no case like this one, so this counts as unchecked."], "vertical_ionisation_energy_eV": {"ωB97M-V": 6.0, "PBE0-D3(BJ)": 5.79, "r²SCAN-D4": 5.56, "B2GP-PLYP-D3(BJ)": 5.46}, "Hartree–Fock_orbitals_[binding_eV,kinetic_eV,electrons]": [[8.8, 40.1, 2], [9.1, 41.4, 3], [9.3, 40.6, 1], [10.0, 77.1, 1, "moved to the ionisation energy"], [11.9, 45.1, 4], [12.3, 40.9, 1], [12.7, 47.6, 1], [13.1, 31.8, 3], [13.1, 37.2, 3], [13.3, 36.2, 2], [13.4, 29.1, 2], [13.7, 31.7, 2], [14.2, 31.1, 4], [14.5, 28.3, 2], [14.8, 32.9, 2], [15.3, 26.5, 4], [15.7, 30.9, 2], [16.3, 30.5, 6], [16.7, 30.0, 4], [16.9, 25.8, 2], [17.3, 25.5, 4], [21.4, 37.8, 5], [21.6, 36.8, 1], [24.0, 37.8, 6], [27.1, 36.9, 6], [31.7, 46.2, 6], [47.7, 66.4, 1], [49.1, 64.8, 2], [50.8, 65.5, 3], [79.0, 37.2, 1], [80.8, 37.2, 1], [305.6, 436.0, 18], [421.9, 601.9, 6]], "BEB_cross_section_Å²": {"8 eV": 0.226, "10 eV": 0.859, "12 eV": 1.94, "15 eV": 4.71, "20 eV": 11.9, "30 eV": 22.9, "50 eV": 32.4, "70 eV": 34.6, "100 eV": 33.9, "200 eV": 27.2, "500 eV": 16.0, "1000 eV": 9.75}, "its_peak": {"eV": 76, "Å²": 34.7}, "BEB_rate_coefficient_for_Maxwellian_electrons_m³_per_s": {"kT = 2 eV": {"value": 1.3e-15, "with_the_methods'_highest_and_lowest_ionisation_energies": [1.3e-15, 1.5e-15]}, "kT = 3 eV": {"value": 7.9e-15, "with_the_methods'_highest_and_lowest_ionisation_energies": [7.9e-15, 8.5e-15]}, "kT = 5 eV": {"value": 4.6e-14, "with_the_methods'_highest_and_lowest_ionisation_energies": [4.6e-14, 4.7e-14]}, "kT = 10 eV": {"value": 2.3e-13, "with_the_methods'_highest_and_lowest_ionisation_energies": [2.3e-13, 2.4e-13]}}, "on_G₀W₀'s_levels": {"G₀W₀_levels_[binding_eV,kinetic_eV,electrons,make-up]": [[6.3, 80.8, 1, "74% Ti 3d"], [7.8, 41.5, 2, "74% N 2p"], [8.1, 44.3, 4, "63% N 2p"], [10.6, 48.9, 4, "42% N 2p, 22% C 2p"], [11.0, 45.1, 2, "40% N 2p, 26% C 2p"], [12.2, 35.6, 4, "56% C 2p, 30% H 1s"], [12.4, 31.8, 4, "54% C 2p, 39% H 1s"], [12.4, 33.8, 2, "60% C 2p, 30% H 1s"], [12.8, 32.2, 2, "59% C 2p, 31% H 1s"], [13.2, 31.4, 4, "53% C 2p, 36% H 1s"], [13.6, 29.2, 2, "61% C 2p, 35% H 1s"], [13.7, 33.2, 2, "55% C 2p, 25% H 1s"], [14.3, 27.0, 4, "59% C 2p, 33% H 1s"], [14.4, 32.0, 2, "55% C 2p, 21% H 1s"], [15.0, 30.8, 6, "56% C 2p, 22% H 1s"], [15.4, 31.1, 4, "54% C 2p, 21% N 2p"], [15.5, 26.6, 2, "56% C 2p, 24% H 1s"], [15.9, 25.6, 4, "56% C 2p, 24% H 1s"], [19.0, 38.6, 6, "31% H 1s, 28% C 2p"], [21.2, 38.9, 6, "38% C 2s, 32% H 1s"], [23.7, 37.9, 6, "53% C 2s, 26% H 1s"], [26.8, 46.8, 6, "39% N 2s, 30% C 2s"], [42.4, 64.6, 3, "98% Ti 3p", "DFT's"], [43.4, 64.8, 3, "98% Ti 3p", "DFT's"], [68.1, 36.8, 2, "97% Ti 3s", "DFT's"], [279.7, 435.5, 18, "99% C 1s", "DFT's"], [391.1, 601.4, 6, "100% N 1s", "DFT's"]], "BEB_cross_section_Å²": {"8 eV": 0.217, "10 eV": 1.48, "12 eV": 3.03, "15 eV": 7.04, "20 eV": 15.8, "30 eV": 28.3, "50 eV": 38.2, "70 eV": 40.1, "100 eV": 38.9, "200 eV": 30.8, "500 eV": 18.0, "1000 eV": 10.9}, "its_peak": {"eV": 72, "Å²": 40.2}, "BEB_rate_coefficient_for_Maxwellian_electrons_m³_per_s": {"kT = 2 eV": 1.9e-15, "kT = 3 eV": 1.1e-14, "kT = 5 eV": 6.2e-14, "kT = 10 eV": 2.9e-13}, "agreement": "Its first level, at 6.28 eV, is 5% above ωB97M-V's vertical ionisation energy. Its peak is 16% above that on Hartree–Fock's levels, and its rate at kT = 3 eV is 45% above theirs."}, "in_ωB97M-V": {"dipole_moment_D": 0.04, "mean_polarisability_Å³": 27.4}, "atoms_in_ωB97X-D3(BJ)_Å": "Ti 0.000 0.000 0.000; C 0.475 3.245 -0.415; C 1.442 2.651 0.602; N 1.148 1.262 0.886; C 1.962 0.720 1.958; H -0.562 3.181 -0.046; H 0.706 4.304 -0.608; H 0.520 2.706 -1.375; H 1.390 3.242 1.540; H 2.484 2.761 0.234; H 1.782 1.237 2.922; H 1.742 -0.352 2.114; H 3.045 0.797 1.736; C -0.881 -3.817 0.766; C -1.564 -2.483 0.453; N -0.908 -1.326 1.043; C -1.015 -1.257 2.489; H -1.398 -4.648 0.260; H 0.166 -3.799 0.423; H -0.882 -4.034 1.846; H -2.623 -2.526 0.783; H -1.584 -2.351 -0.642; H -0.603 -0.305 2.858; H -2.073 -1.303 2.815; H -0.474 -2.074 3.003; C 2.115 0.302 -2.495; C 0.671 0.290 -2.981; N -0.261 0.024 -1.906; C -1.629 -0.128 -2.365; H 2.811 0.498 -3.326; H 2.380 -0.670 -2.048; H 2.274 1.077 -1.728; H 0.434 1.260 -3.469; H 0.559 -0.479 -3.772; H -2.313 -0.289 -1.513; H -1.988 0.773 -2.901; H -1.746 -0.992 -3.051", "run_times": ["ωB97X-D3(BJ) relaxations of a neutral species, with its vibrations, and its single points in four functionals and with spin–orbit coupling, and its ions at that structure, its Hartree–Fock orbitals and its dipole in small fields, in PySCF (37 atoms): 5,644 s on 16 vCPUs (AMD EPYC).", "ωB97X-D3(BJ) single points of a neutral and its cation, with the neutral's Hartree–Fock orbitals and G0W0 levels, in PySCF (37 atoms): 1,474 s on 16 vCPUs (Intel Xeon)."]}